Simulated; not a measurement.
{"formula": "Y3Ag4Al4", "space_group": "Immm", "property": "optical response and colour of a metal", "method": {"name": "r²SCAN", "program": "dft", "known_error": "In our tests on 21 metals, its reflectance near 633 nm missed the measured one by 4 percentage points in the median, but by 19 to 28 in copper, TiN and AuAl₂, and in an earlier test by 38 in VN."}, "notes": ["The spectrum is that of independent particles, without local fields or spin–orbit coupling. The free electrons' damping isn't calculated, but taken as 0.1 eV. The transitions between bands are smeared by 0.1 eV, and their lifetimes, which would smooth peaks and dips, are left out.", "A reflectance is a flat surface's at normal incidence, and the colour is that of its mirror reflection in daylight. They and ε are means over polarisations. The film is free-standing and has that mean ε, and the sunlight is AM1.5G. The sphere is far smaller than the wavelength, and a value for a range is a mean over photon energy. The dip is the lowest clear local minimum from 390 to 750 nm, and its place is only rough.", "r²SCAN puts the filled d bands of Ag too high, so any transitions from them begin too low, in a true metal by some tenths of an eV.", "The lowest plasmon is taken as the first energy at which ε₁ rises through zero with an ε₂ under 2, or under 5 if that zero is sharp. The strongest peak of energy loss can lie far higher. Over 8 eV ε₁ often grazes zero, so the plasmon can be many eV wide, and another zero could have counted. Its energy hasn't been tested against measurement."], "structure": {"cell": {"a": 3.576, "b": 4.576, "c": 27.833}, "sites": [["Y", "2a", 0, 0, 0], ["Y", "4j", 0.5, 0, 0.3564], ["Ag", "4i", 0, 0, 0.2604], ["Ag", "4j", 0.5, 0, 0.0942], ["Al", "4i", 0, 0, 0.4524], ["Al", "4j", 0.5, 0, 0.1884]], "relaxed_in": "r²SCAN", "starting_structure": "a calculated one from the Alexandria database"}, "values": {"unscreened_plasma_energy_of_free_electrons_eV": 4.03, "least_unscreened_plasma_energy_over_polarisations_eV": 2.52, "polarisation_of_plasmon_and_onset": "along a", "lowest_plasmon_eV": 12.38, "interband_onset_eV": null, "reflectance_percent": {"450 nm": 36, "550 nm": 47, "633 nm": 55, "650 nm": 57}, "permittivity_at_633_nm": {"ε1": -5.0, "ε2": 11}, "dip_in_reflectance": {"wavelength_nm": 420, "reflectance_percent": 35}, "interband_ε2": {"0.5 eV": 78, "0.75 eV": 41, "1 eV": 31, "1.25 eV": 24, "1.5 eV": 18, "2 eV": 10, "3 eV": 7.9, "5 eV": 7.4}, "plasmonic_quality_−ε1/ε2_at_633_nm": 0.45, "colour_CIELAB": {"L*": 75, "a*": 3, "b*": 13, "C*": 13}, "sunlight_absorbed_by_an_opaque_piece_percent": 41, "daylight_through_a_10_nm_film_percent": 42, "width_of_hyperbolic_range_eV": 0.0, "absorption_of_a_small_sphere_in_water_um2_per_um3": {"400 to 700 nm": 24, "700 to 1350 nm": 6.1}, "mean_interband_ε2_from_800_to_2500_nm": 35}, "ground_state": {"method": "r²SCAN", "program": "dft", "energy_above_hull_meV_per_atom": 57, "magnetic_order": "none"}, "notes_on_the_results": {"notes": ["The free electrons' plasma energy is 4.03 eV (5.4 along a, 3.6 along b and 2.5 along c). The plasmon is given for light polarised along a, where the crystal conducts best. That polarisation's ε₁ first rises through zero at 3.11 eV, but with an ε₂ of 7.9 that is too damped to count as a plasmon. The lowest zero that is sharp, or has little loss, is the plasmon at 12.38 eV.", "Up to 8 eV, the mean ε₂ of the transitions between bands has a local peak of 12 at 4.0 eV. For light polarised along a, the ε₂ of the transitions between bands is already over 1 at 0.3 eV, the lowest energy that is looked at, so no onset is given. A clear window, in which it stays under 1 just above the plasmon, is looked for only where the plasmon lies under 5 eV.", "At 633 nm, depending on the polarisation, it reflects 57% along a, 54% along b and 55% along c, a contrast of 3 points.", "The absorption of a small sphere of it in water has no strong, clear peak between 0.5 and 5 eV, but rises to 74 μm² per μm³ by 5 eV. The sphere's plasmon needs ε₁ near −3.5 and a small ε₂.", "From 2.37 eV to 3.11 eV, ε₁ is negative for one polarisation and positive for another, and that is the widest of several such stretches. But to count as hyperbolic it has to be larger in size than ε₂ in both, and no such range is 0.05 eV wide. Within that stretch it comes nearest at 2.66 eV, where ε is −3.3 + 8.3i along a, 2.9 + 7.5i along b and 1.4 + 7.0i along c."]}, "run_times": {"this_property": ["r²SCAN single point with independent-particle optics (11 atoms, 288 k-points, 145 bands, k·p interpolation between the k-points): 2.5 min on 4 vCPUs (AMD EPYC)."]}}